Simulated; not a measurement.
{"formula": "BiVO4", "space_group": "I4_1/a", "property": "the gap's shift by zero-point motion and by warming, and its slope", "method": {"name": "the gap with temperature, starting from the crystal as relaxed in r²SCAN", "program": "VASP 6.6.1; our DFT code; the learned potential PET-OMAD; the learned potential PET-MAD", "settings": {"functional": "r2SCAN"}, "run_in": "r²SCAN", "in_general": "Second-order perturbation theory (Allen, Heine and Cardona, non-adiabatic) shifts the ground state's band edges by PBEsol's or r²SCAN's harmonic phonons, corrected for long polar waves. Thermal expansion comes from a learned potential, which relaxes the crystal itself, and its effect from the ground state's method. Anharmonicity, spin–orbit coupling and excitons are omitted. PBE's zero-point shifts mostly lie within 25% of measured ones (Miglio and others, 2020), and slopes are usually too gentle. A run that names no functional takes r²SCAN where the tool allows that for the crystal, and otherwise PBEsol. In our tests on 15 crystals, r²SCAN's zero-point shifts were 40% over measured ones at the median. PBEsol's shifts are ABINIT's or Quantum ESPRESSO 7.5's, with our own pseudopotentials. r²SCAN's are VASP's, from displaced supercells. Our scripts join the sums and work out α, the expansion, supercells' force constants and, outside ABINIT, the longest waves."}, "structure": {"origin_choice": 2, "cell": {"a": 5.121, "c": 11.624}, "sites": [["Bi", "4a", 0, 0.25, 0.125], ["V", "4b", 0, 0.25, 0.625], ["O", "16f", 0.1391, -0.001, 0.2963]], "relaxed_in": "r²SCAN", "starting_structure": "a calculated one from the Materials Project"}, "values": {"zero-point_shift_of_the_gap_with_r²SCAN's_phonons_in_meV": null, "shift_of_the_gap_at_300_K_from_the_static_crystal's_with_r²SCAN's_phonons_in_meV": null, "change_of_the_gap_with_temperature_near_300_K_with_r²SCAN's_phonons_in_meV/K": null, "change_of_the_gap_with_temperature_near_300_K_at_a_fixed_lattice_with_r²SCAN's_phonons_in_meV/K": null, "zero-point_shift_of_the_gap_at_a_fixed_lattice_with_r²SCAN's_phonons_in_meV": null, "shift_of_the_gap_at_300_K_at_a_fixed_lattice_with_r²SCAN's_phonons_in_meV": null, "band_gap_at_300_K_with_r²SCAN's_phonons_in_eV": null, "Fröhlich_coupling_α_of_the_more_strongly_coupled_carrier_with_r²SCAN's_phonons": null}, "notes_on_the_results": {"notes": ["The gap with temperature, by the non-adiabatic theory of Allen, Heine and Cardona in VASP, with r²SCAN's electrons and harmonic phonons in the ground state's own cell: no result. Its electrons didn't reach self-consistency in r²SCAN."]}, "run_times": {"this_calculation": ["Our DFT code, r²SCAN single point, 5 runs (12 atoms): from 7 s (128 k-points) to 9 s (256 k-points) on 4 vCPUs (AMD EPYC), summing to 43 s.", "Our DFT code, r²SCAN DFPT permittivity and Born charges with their ground state (12 atoms, 128 k-points, 128-point k-mesh for the density and further k-points of its own for the field's response): 9 s on 16 vCPUs (Intel Xeon).", "The learned potential PET-OMAD, relaxation, and quasi-harmonic phonons in supercells (12-atom unit cell): 94 s on 4 vCPUs (AMD EPYC).", "Our DFT code, r²SCAN single point with band energies, 4 runs (12 atoms, 75 k-points, bands at 29 k-points): 8 s each on 4 vCPUs (AMD EPYC), summing to 32 s.", "The learned potential PET-MAD, relaxation, and quasi-harmonic phonons in supercells (12-atom unit cell): 1.9 min on 4 vCPUs (AMD EPYC)."]}}